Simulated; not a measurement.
{"series": "A radical breaks one of a surface atom's bonds (the surface: Ge(111), with one F on each top Ge atom; the site: 1; the bond: to *Ge (a back bond); the atom's end groups: F₃; the atom's bonds to the solid: 1; the atom that the radical attacks: the reacting one; the earlier steps: 2 × F₂)", "what_changes": "the etchant", "about": "These values are gathered from the members' own records, and the series may have further members that aren't given here. A pair of members is compared in the methods that have both. The methods disagree on it if two put it in opposite orders, each by more than any stated margin, and it's otherwise too close to tell if one is within that margin. Signs are counted likewise. A percentage is null where the mean size is within the margin. Agreement between methods doesn't show that they're right.", "quantities": [{"quantity": "the largest rise on the whole way from the reactants to the products, any desorption included, in eV", "methods_and_checks": ["Plane-wave PAW DFT on slabs in the DFT code, with no zero-point terms. A learned potential proposed the structures, r²SCAN+rVV10 converged them, and any other method is a single point on those. For five abstractions of H from silanes and germane by H or Br atoms in the gas, whose measured activation energies are 0.03 to 0.22 eV, r²SCAN+rVV10 and HSE06-D3(BJ) gave no barrier, and CCSD(T) on r²SCAN+rVV10's paths was 67% too low, so all missed our mark. The highest step of one atom's removal didn't predict the measured activation energies of eight whole etches of Si and SiO₂, and missed our mark. Three of those, all by halogens or their atoms, had a stage for which no path to a stable product was found, and the other five were off by 0.8 eV on average (about 80%). RPBE has no dispersion term, so can put a state that dispersion binds, as it does a large adsorbed molecule, far too high. The methods' agreement is therefore also counted without it."], "members": [{"member": "Br", "note": "No path was found. A search for the etchant's first reaction there has a record of its own. In the surface before the step F76 lies 2.4 Å under Ge46, where it may not get directly from the gas. Earlier steps left its group in a pit, and the value includes the relief of any strain there. In r²SCAN+rVV10 a rough line to a product, with no converged saddle, rose by 0.15 eV, before any desorption."}, {"member": "Cl", "note": "No path was found. A search for the etchant's first reaction there has a record of its own. In the surface before the step F76 lies 2.4 Å under Ge46, where it may not get directly from the gas. Earlier steps left its group in a pit, and the value includes the relief of any strain there. In r²SCAN+rVV10 a rough line to a product, with no converged saddle, rose by 0.11 eV, before any desorption."}, {"member": "F", "note": "No saddle was found. Its own record lists a doubt. In the surface before the step F76 lies 2.4 Å under Ge46, where it may not get directly from the gas. Earlier steps left its group in a pit, and the value includes the relief of any strain there.", "r²SCAN+rVV10": 0.5, "HSE06-D3(BJ)": 0.37, "rev-vdW-DF2": 0.33, "RPBE": 0.0}, {"member": "H", "note": "No saddle was found. Its own record lists a doubt. In the surface before the step F76 lies 2.4 Å under Ge46, where it may not get directly from the gas. Earlier steps left its group in a pit, and the value includes the relief of any strain there. Its path was found by leading the etchant in along one line, and a free one may react elsewhere first.", "r²SCAN+rVV10": 0.76, "HSE06-D3(BJ)": 0.64, "rev-vdW-DF2": 0.57, "RPBE": 0.0}], "agreement": {"margin": 0.03, "all methods but RPBE": {"on_each_member's_sign": {"agree": 2, "disagree": 0}, "on_each_pair's_order": {"agree": 1, "disagree": 0}}, "all methods": {"on_each_member's_sign": {"agree": 0, "disagree": 0, "too_close_to_tell": 2}, "on_each_pair's_order": {"agree": 0, "disagree": 0, "too_close_to_tell": 1}}, "HSE06-D3(BJ) against r²SCAN+rVV10": {"on_each_member's_sign": {"agree": 2, "disagree": 0}, "on_each_pair's_order": {"agree": 1, "disagree": 0}, "mean_difference": -0.125, "mean_absolute_difference_as_percent_of_the_mean_size": 19.8, "mean_absolute_difference_in_changes_between_members_as_percent_of_their_mean_size": 3.8}, "rev-vdW-DF2 against r²SCAN+rVV10": {"on_each_member's_sign": {"agree": 2, "disagree": 0}, "on_each_pair's_order": {"agree": 1, "disagree": 0}, "mean_difference": -0.18, "mean_absolute_difference_as_percent_of_the_mean_size": 28.6, "mean_absolute_difference_in_changes_between_members_as_percent_of_their_mean_size": 7.7}, "RPBE against r²SCAN+rVV10": {"on_each_member's_sign": {"agree": 0, "disagree": 0, "too_close_to_tell": 2}, "on_each_pair's_order": {"agree": 0, "disagree": 0, "too_close_to_tell": 1}, "mean_difference": -0.63, "mean_absolute_difference_as_percent_of_the_mean_size": 100.0, "mean_absolute_difference_in_changes_between_members_as_percent_of_their_mean_size": 100.0}}}, {"quantity": "the reaction energy, in eV", "methods_and_checks": ["Plane-wave PAW DFT on slabs in the DFT code, with no zero-point terms. A learned potential proposed the structures, r²SCAN+rVV10 converged them, and any other method is a single point on those. For five abstractions of H from silanes and germane by H or Br atoms in the gas, whose measured activation energies are 0.03 to 0.22 eV, r²SCAN+rVV10 and HSE06-D3(BJ) gave no barrier, and CCSD(T) on r²SCAN+rVV10's paths was 67% too low, so all missed our mark. The highest step of one atom's removal didn't predict the measured activation energies of eight whole etches of Si and SiO₂, and missed our mark. Three of those, all by halogens or their atoms, had a stage for which no path to a stable product was found, and the other five were off by 0.8 eV on average (about 80%). RPBE has no dispersion term, so can put a state that dispersion binds, as it does a large adsorbed molecule, far too high. The methods' agreement is therefore also counted without it."], "members": [{"member": "Br", "note": "Its own record lists a doubt. A search for the etchant's first reaction there has a record of its own. In the surface before the step F76 lies 2.4 Å under Ge46, where it may not get directly from the gas. Earlier steps left its group in a pit, and the value includes the relief of any strain there.", "r²SCAN+rVV10": -1.35, "HSE06-D3(BJ)": -1.44, "rev-vdW-DF2": -1.5, "RPBE": -2.3}, {"member": "Cl", "note": "Its own record lists a doubt. A search for the etchant's first reaction there has a record of its own. In the surface before the step F76 lies 2.4 Å under Ge46, where it may not get directly from the gas. Earlier steps left its group in a pit, and the value includes the relief of any strain there.", "r²SCAN+rVV10": -1.82, "HSE06-D3(BJ)": -1.92, "rev-vdW-DF2": -1.97, "RPBE": -2.78}, {"member": "F", "note": "Its own record lists a doubt. In the surface before the step F76 lies 2.4 Å under Ge46, where it may not get directly from the gas. Earlier steps left its group in a pit, and the value includes the relief of any strain there.", "r²SCAN+rVV10": -3.09, "HSE06-D3(BJ)": -3.12, "rev-vdW-DF2": -3.42, "RPBE": -4.09}, {"member": "H", "note": "Its own record lists a doubt. In the surface before the step F76 lies 2.4 Å under Ge46, where it may not get directly from the gas. Earlier steps left its group in a pit, and the value includes the relief of any strain there.", "r²SCAN+rVV10": -1.49, "HSE06-D3(BJ)": -1.61, "rev-vdW-DF2": -1.8, "RPBE": -2.62}], "agreement": {"margin": 0.03, "all methods but RPBE": {"on_each_member's_sign": {"agree": 4, "disagree": 0}, "on_each_pair's_order": {"agree": 6, "disagree": 0}}, "all methods": {"on_each_member's_sign": {"agree": 4, "disagree": 0}, "on_each_pair's_order": {"agree": 6, "disagree": 0}}, "HSE06-D3(BJ) against r²SCAN+rVV10": {"on_each_member's_sign": {"agree": 4, "disagree": 0}, "on_each_pair's_order": {"agree": 6, "disagree": 0}, "mean_difference": -0.085, "mean_absolute_difference_as_percent_of_the_mean_size": 4.4, "mean_absolute_difference_in_changes_between_members_as_percent_of_their_mean_size": 5.0}, "rev-vdW-DF2 against r²SCAN+rVV10": {"on_each_member's_sign": {"agree": 4, "disagree": 0}, "on_each_pair's_order": {"agree": 6, "disagree": 0}, "mean_difference": -0.235, "mean_absolute_difference_as_percent_of_the_mean_size": 12.1, "mean_absolute_difference_in_changes_between_members_as_percent_of_their_mean_size": 12.6}, "RPBE against r²SCAN+rVV10": {"on_each_member's_sign": {"agree": 4, "disagree": 0}, "on_each_pair's_order": {"agree": 6, "disagree": 0}, "mean_difference": -1.01, "mean_absolute_difference_as_percent_of_the_mean_size": 52.1, "mean_absolute_difference_in_changes_between_members_as_percent_of_their_mean_size": 10.5}}}]}